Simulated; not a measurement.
{"formula": "MgRuRh6", "space_group": "P4/mmm", "property": "Mössbauer parameters", "of": {"nucleus": "99Ru"}, "method": {"name": "r²SCAN", "program": "dft", "known_error": "In our tests its isomer shifts missed 11 measured ones by 0.06 mm/s on average, of a range of 1.9."}, "notes": ["The parameters are for atoms at rest. Velocities are for the γ ray of 89.4 keV. The coupling is eQVzz, for the excited level's tabulated quadrupole moment Q of +231 mb (Stone, IAEA, INDC(NDS)-0833, 2021).", "The isomer shift is against Ru metal, from the density at the nucleus by a straight line that is fitted to the measured shifts of 11 sites. Four of those are complex ions, which we calculated in salts of our own choice. We haven't compared this nucleus's calculated couplings with measured ones."], "values": {"sites": {"Ru": {"isomer_shift_mm_per_s": -0.08, "quadrupole_coupling_mm_per_s": -0.03, "Vzz_1e21_V_per_m2": -0.38, "asymmetry": 0, "Vzz_axis": "along c"}}}, "structure": {"cell": {"a": 3.806, "c": 7.689}, "sites": [["Mg", "1a", 0, 0, 0], ["Ru", "1b", 0, 0, 0.5], ["Rh", "1c", 0.5, 0.5, 0], ["Rh", "1d", 0.5, 0.5, 0.5], ["Rh", "4i", 0, 0.5, 0.2584]], "relaxed_in": "r²SCAN", "starting_structure": "a calculated one from the Alexandria database"}, "ground_state": {"method": "r²SCAN", "program": "dft", "energy_above_hull_meV_per_atom": 28, "magnetic_order": "none"}, "notes_on_the_results": {"notes": ["By Löwdin's projections, Ru's d orbitals hold 7.17 electrons, and dxy + dx²−y² − (dxz + dyz)/2 − dz² is +0.03, with z along the axis of Vzz. These counts move charge from anions to cations, so they compare only between sites with like neighbours, and to about 0.03 electron. A positive imbalance makes Vzz more positive, but uneven p orbitals, which aren't counted, often outweigh it."]}, "run_times": {"this_property": ["r²SCAN single point with electric field gradients (8 atoms, 3,388 k-points): 16 s on 16 vCPUs (AMD EPYC).", "r²SCAN single point with electric field gradients (8 atoms, 1,690 k-points): 36 s on 4 vCPUs (AMD EPYC).", "r²SCAN single point (8 atoms, 810 k-points): 22 s on 4 vCPUs (AMD EPYC).", "Together these used 8.1 vCPU-minutes."]}}